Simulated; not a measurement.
{"formula": "Ba15Sr4Ca", "space_group": "P4/mmm", "property": "Bader charges", "method": {"name": "r²SCAN, with Bader's analysis of the density", "program": "our DFT code", "known_error": "In our tests on over 100 crystals, our DFT code's and VASP's mean charges of an element differed by 0.01 e in the median, and by about 0.3 e at most, in perchlorates, where our DFT code's match a calculation with all the electrons."}, "notes": ["Sites are numbered by element in the order of the structure's list, and are given only where an element's atoms differ by 0.05 e or more.", "A Bader charge is not an oxidation state: in a salt it's usually smaller, and in an alloy it also counts how the atoms share the space.", "Our own script averages the atoms' charges, and gives any maximum of the density on a bond between two like atoms of a non-metal or metalloid to those atoms.", "Electrons between the atoms, as in an electride, count as an atom's unless the density has a maximum there."], "caution": "The crystal's structure or ground state is in some doubt; see the notes after the results.", "values": {"mean_charges_e": {"Ba": 0.2, "Sr": -0.48, "Ca": -1.08}, "charges_of_unlike_sites_e": {"Ba1": -0.09, "Ba2": 0.26, "Ba3": 0.01, "Ba4": -0.04, "Ba5": 0.4, "Ba6": 0.25}, "mean_basin_volumes_Å3": {"Ba": 58.2, "Sr": 70.9, "Ca": 78.5}}, "structure": {"cell": {"a": 7.03, "c": 24.995}, "sites": [["Ba", "1a", 0, 0, 0], ["Ba", "2e", 0, 0.5, 0.5], ["Ba", "2g", 0, 0, 0.1982], ["Ba", "2g", 0, 0, 0.3993], ["Ba", "4i", 0, 0.5, 0.0965], ["Ba", "4i", 0, 0.5, 0.2986], ["Sr", "2h", 0.5, 0.5, 0.198], ["Sr", "2h", 0.5, 0.5, 0.399], ["Ca", "1c", 0.5, 0.5, 0]], "relaxed_in": "r²SCAN", "starting_structure": "a calculated one from the Alexandria database"}, "ground_state": {"method": "r²SCAN", "program": "our DFT code", "energy_above_hull_meV_per_atom": 28, "magnetic_order": "none", "kind_of_order_is_decided_in_this_method": false}, "notes_on_the_results": {"notes": ["The remaining notes are on the crystal's structure and ground state.", "A rougher run with a net moment of 2 μB held in the primitive cell lay 17.5 meV per atom lower, so a state with moments probably lies lower."]}, "run_times": {"this_property": ["Our DFT code, r²SCAN single point with Bader charges (20 atoms, 196 k-points): 43 s on 16 vCPUs (AMD EPYC)."]}}